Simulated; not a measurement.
{"formula": "NaC3H2O3N3·H2O", "space_group": "P-1", "property": "refractive index and optical absorption", "method": {"name": "r²SCAN+rVV10 by independent particles, moved to HSE06's gap, without excitons, local fields, phonons or spin–orbit coupling", "program": "dft", "known_error": "In our tests on 54 crystals with direct gaps over 1.2 eV, it missed the refractive index measured below the gap by 3% on average, while Abbe numbers were about a quarter too high, and absorption near the edge was often only half the measured."}, "notes": ["Local fields would lower the index and the absorption most for light polarised perpendicular to its layers. In our tests on four layered semiconductors, that index less the one within the layers was 0.2 to 0.6 too high, so a large birefringence may be half the real one, and a small one many times too small or of the wrong sign.", "The onsets share the error of HSE06's gap. In our tests on 19 crystals other than halides to which it gave over 6 eV, HSE06 missed the measured gap, mostly an edge of absorption, by 0.65 eV on average, and was usually too narrow.", "Coordinates of k are in the reciprocal axes of the conventional cell.", "The remaining notes are on the crystal's structure and ground state.", "The gap in r²SCAN+rVV10 is typically 20 to 30% too narrow, by our tests."], "structure": {"cell": {"a": 3.474, "b": 9.087, "c": 9.129, "alpha": 91.43, "beta": 100.48, "gamma": 91.43}, "sites": [["Na", "2i", 0.1708, 0.3786, 0.3697], ["C", "2i", 0.1945, 0.9934, 0.3028], ["C", "2i", 0.2491, 0.7309, 0.3431], ["C", "2i", 0.3859, 0.8227, 0.1233], ["O", "2i", 0.1244, 0.1184, 0.346], ["O", "2i", 0.2297, 0.6328, 0.4349], ["O", "2i", 0.3999, 0.5825, 0.7946], ["O", "2i", 0.492, 0.8097, 0.0009], ["N", "2i", 0.1613, 0.8726, 0.3852], ["N", "2i", 0.3094, 0.9644, 0.1712], ["N", "2i", 0.3528, 0.7078, 0.2104], ["H", "2i", 0.0749, 0.8839, 0.4869], ["H", "2i", 0.3633, 0.0515, 0.1059], ["H", "2i", 0.4831, 0.4821, 0.8189], ["H", "2i", 0.451, 0.6443, 0.8854]], "relaxed_in": "r²SCAN+rVV10", "starting_structure": "a measured one from the Crystallography Open Database"}, "values": {"refractive_index_at_long_wavelengths": 1.66, "electronic_permittivity": 2.75, "refractive_index_at_589_nm": 1.68, "refractive_index_at_589_nm_by_polarisation": {"at 28° from a": 1.43, "at 15° from b": 1.75, "at 19° from c": 1.83}, "birefringence_at_long_wavelengths": 0.367, "birefringence_at_589_nm": 0.396, "abbe_number": 39, "onset_of_direct_absorption_at_1_per_μm_eV": 6.17, "onset_above_band_gap_eV": 0.0, "onset_of_direct_absorption_at_10_per_μm_eV": 6.19, "direct_absorption_at_589_nm_per_μm": 0, "efficiency_of_an_ideal_solar_cell_0.5_μm_thick_by_direct_absorption_percent": 0.0}, "ground_state": {"method": "r²SCAN+rVV10", "program": "dft", "energy_above_hull_meV_per_atom": 5, "magnetic_order": "none"}, "notes_on_the_results": {"notes": ["Every transition is moved up by 1.00 eV, which makes the least direct gap 6.17 eV, as in HSE06. That is also its band gap.", "The transition across r²SCAN+rVV10's least direct gap, at the zone-boundary point k = (0, 0.5, 0), is allowed: its Kane energy 2|p|²/m is 1.23 eV, as a mean over polarisations.", "Some polarisation reaches 1 per μm at 6.17 eV, and at 6.38 eV all of them do, a spread of 0.21 eV. The first polarisation lies at 39° from c and the last at 23° from a, 87° apart.", "Up to 13 eV, the mean ε₂, smoothed, has peaks of 4.3 at 6.7 eV and 4.9 at 7.4 eV.", "The remaining notes are on the crystal's structure and ground state.", "Its volume ends 5% smaller than in the measured structure from which it began. The calculation leaves out thermal and zero-point expansion."]}, "run_times": {"this_property": ["HSE06 single point with band energies (30 atoms, 20 k-points, bands at 6 k-points): 25 s on 16 vCPUs (AMD EPYC).", "r²SCAN+rVV10 single point with independent-particle optics, 2 runs (30 atoms, 64 k-points): 20 s (1 k-point for the optics, 49 empty bands) and 2.9 min (71 empty bands) on 16 vCPUs (AMD EPYC).", "Together these used 58 vCPU-minutes."]}}